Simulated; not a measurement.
{"material": "amorphous Si₂₀Sb₆Se₇₄", "family": "infrared chalcogenide glasses", "design": {"base": "Se", "second": "Sb", "second_percent": 6, "third": "Si", "third_percent": 20, "fourth": null, "fourth_percent": 0}, "nominal_atomic_percent": {"Sb": 6.0, "Se": 74.0, "Si": 20.0}, "method": "One cell of this glass, which learned potentials quenched from the melt and DFT then relaxed. One cell's values scatter about the glass's. The melts were cooled under a load, which was chosen to bring six trial glasses near their measured densities. So fast a quench leaves more disorder than a real glass has, and the composition may really crystallise or unmix. VASP then calculated the cells in r²SCAN+rVV10 at one k-point, without spin. A cell counts as relaxed if no force is over 0.15 eV/Å. A learned potential proposes how the ions follow a strain or a field, and directions in which it slides are pinned. That can leave one cell's modulus a fifth too high. The moduli are Voigt's averages, an upper bound. Neighbours are counted within 0.4 Å of the sum of their covalent radii but not across four-membered rings, and their means are over the atoms. The mean bond length averages each kind of bond's median. The formation energy is from the elements' crystals and molecules, whose runs had their own cutoff and k-meshes, with no correction. The electrons' responses are plain r²SCAN's. The spectrum is of independent electrons on a finer mesh, with the empty bands raised by HSE06's shift. Tauc's line is fitted where α is 100,000 to 400,000 per cm. The index is at 1550 nm, from that spectrum alone. The index leaves out the defects' absorption, below the Tauc gap or under 0.25 eV in r²SCAN. A nearly gapless cell's index can be a fifth from the others'.", "check_against_measurements": {"summary": "Against measurements on chalcogenide films and glasses, this method's mean error, and its root-mean-square error in a change, were: density 3% low and 4% (32 cases, and 1 with no value); Young's modulus 14% low and 20% (32 cases); index 7% high and 11% (18 cases); dielectric constant κ 4% high and 24% (8 cases, and 2 with no value); Tauc gap 22% low and 29% (27 cases). Over amorphous materials of all sorts, they were 1% high and 2% for 50 bond lengths, and 1% high and 13% for 53 coordination numbers. Between like materials the Tauc gap did no better than predicting no change. There were too few cases to judge dielectric constant κ. No formation energy or thermal conductivity was compared.", "properties": {"density": {"bar": "met", "least_change_taken_as_resolved": "10%"}, "Young's modulus": {"bar": "missed, with an error in a change of 20%, against a bar of 13% and 44% for predicting no change", "least_change_taken_as_resolved": "22%"}, "refractive index": {"bar": "missed, with an error in a change of 11%, against a bar of 3.5% and 22% for predicting no change", "least_change_taken_as_resolved": "13%"}, "mean bond length": {"bar": "missed, with an error in a change of 2.7% among films, against a bar of 2% and 22% for predicting no change", "least_change_taken_as_resolved": "4%"}, "mean coordination number": {"bar": "missed, with an error in a change of 13% (15% among films), against a bar of 10% and 69% for predicting no change", "least_change_taken_as_resolved": "17%"}}, "failed": {"Tauc gap, between like materials": "an error in a change of 29%, against a bar of 9% and 24% for predicting no change"}}, "atoms_in_the_cell": {"Sb": 6, "Se": 74, "Si": 20}, "density_g_per_cm3": 3.775, "youngs_modulus_gpa": 11.169, "mean_coordination": 2.46, "mean_bond_length_angstrom": 2.354, "formation_energy_ev_per_atom": -0.262, "bulk_modulus_gpa": 9.675, "shear_modulus_gpa": 4.271, "failures": [], "structure_from_the_learned_potential": {"cubic_cell_side_angstrom": 14.441, "positions_angstrom": {"Sb": [[10.355, 12.928, 5.953], [8.328, 3.381, 12.639], [4.54, 1.204, 5.655], [5.63, 3.408, 8.789], [11.264, 8.184, 10.374], [13.097, 7.75, 5.263]], "Se": [[11.7, 10.716, 6.313], [12.202, 10.559, 9.961], [9.319, 12.508, 8.317], [9.209, 1.848, 7.714], [10.684, 11.313, 13.154], [13.766, 10.862, 0.414], [1.677, 5.057, 0.807], [7.354, 0.741, 2.696], [12.033, 6.188, 13.13], [3.112, 8.544, 6.105], [6.34, 1.931, 11.616], [8.334, 4.893, 3.468], [11.454, 8.198, 14.038], [2.193, 9.789, 2.669], [10.456, 2.024, 11.956], [6.018, 9.874, 14.329], [4.629, 3.931, 2.466], [0.93, 9.147, 9.923], [4.262, 7.7, 10.47], [13.291, 2.8, 7.843], [6.051, 13.493, 14.3], [5.255, 5.751, 7.633], [10.544, 4.76, 14.392], [5.676, 7.295, 4.033], [1.167, 9.893, 6.348], [9.132, 1.3, 4.141], [0.547, 1.405, 1.75], [5.161, 5.003, 13.266], [3.715, 12.176, 5.168], [6.273, 3.156, 5.607], [13.021, 4.493, 2.186], [9.391, 8.756, 8.69], [5.794, 9.649, 3.803], [1.663, 5.919, 8.002], [3.864, 12.985, 8.89], [9.62, 9.214, 12.859], [8.346, 13.852, 14.053], [13.294, 14.017, 13.078], [6.787, 5.973, 0.314], [8.548, 8.261, 1.764], [3.749, 4.084, 10.514], [4.376, 10.307, 12.788], [6.113, 10.397, 7.475], [10.019, 4.963, 9.48], [6.549, 14.099, 6.432], [10.111, 11.355, 2.951], [4.207, 10.677, 8.857], [9.082, 12.694, 12.148], [5.811, 11.724, 1.361], [0.924, 6.165, 11.665], [12.786, 6.755, 8.668], [9.289, 4.243, 7.427], [2.176, 12.903, 0.49], [7.645, 2.37, 0.965], [12.21, 8.38, 2.845], [1.211, 1.16, 10.372], [0.809, 0.153, 6.634], [6.936, 14.391, 10.479], [1.232, 12.045, 11.513], [4.868, 13.396, 10.964], [9.248, 8.143, 5.181], [8.189, 5.363, 10.887], [11.315, 1.395, 1.125], [3.616, 1.979, 7.899], [1.204, 3.413, 4.892], [12.83, 13.772, 9.391], [0.235, 12.512, 3.757], [2.904, 2.199, 13.724], [2.484, 9.012, 13.473], [12.428, 1.454, 4.498], [13.713, 3.168, 12.961], [8.433, 11.976, 4.501], [12.307, 5.257, 5.544], [0.748, 6.854, 3.988]], "Si": [[12.995, 2.251, 2.432], [14.071, 4.924, 4.185], [14.355, 13.861, 11.076], [0.399, 12.428, 13.592], [6.801, 4.304, 1.865], [14.173, 2.021, 5.887], [3.635, 5.925, 9.175], [0.925, 2.987, 0.162], [0.388, 6.964, 9.554], [11.593, 2.795, 13.783], [10.102, 9.076, 3.265], [2.231, 8.036, 11.442], [10.631, 10.635, 8.332], [0.98, 11.507, 1.828], [14.279, 0.894, 8.58], [7.901, 7.135, 3.626], [4.698, 10.182, 5.726], [1.814, 11.072, 4.511], [3.689, 4.069, 0.351], [7.778, 1.499, 5.965]]}}, "structure_relaxed_by_dft": {"cubic_cell_side_angstrom": 14.641, "positions_angstrom": {"Sb": [[10.431, 12.984, 5.403], [8.473, 3.545, 12.786], [4.55, 1.021, 5.876], [5.652, 3.311, 8.991], [12.233, 9.135, 10.54], [13.235, 7.913, 5.442]], "Se": [[11.551, 10.671, 5.842], [13.155, 10.983, 8.977], [9.821, 12.895, 7.989], [9.365, 1.833, 7.678], [11.117, 11.397, 12.567], [13.656, 11.293, 0.669], [1.709, 5.075, 1.077], [7.587, 0.634, 2.607], [12.265, 6.502, 13.541], [3.15, 8.745, 6.22], [6.589, 1.902, 11.813], [8.275, 4.841, 3.596], [11.561, 8.499, 14.448], [1.887, 9.961, 2.796], [10.679, 2.257, 12.255], [6.243, 10.005, 13.381], [4.683, 3.684, 2.566], [1.087, 9.212, 10.15], [4.333, 7.647, 10.72], [13.39, 2.933, 8.093], [6.7, 13.497, 14.336], [5.159, 5.625, 7.795], [10.673, 5.067, 0.025], [5.615, 7.281, 4.053], [1.271, 10.153, 6.571], [9.181, 1.283, 4.229], [0.407, 1.516, 1.948], [5.113, 4.863, 13.601], [3.808, 12.287, 5.085], [6.249, 3.012, 5.742], [13.15, 4.678, 2.468], [9.987, 9.365, 9.209], [5.56, 9.593, 3.561], [1.647, 5.956, 8.304], [4.243, 12.874, 9.124], [9.852, 9.417, 13.094], [8.965, 13.963, 13.994], [13.489, 14.533, 13.533], [6.706, 5.912, 0.403], [8.61, 8.1, 1.785], [3.789, 3.993, 10.733], [4.137, 10.702, 12.676], [6.414, 10.443, 7.153], [10.075, 5.011, 9.411], [6.639, 14.136, 6.453], [10.001, 11.27, 2.724], [4.821, 10.628, 8.908], [9.475, 12.931, 11.926], [6.586, 11.365, 0.632], [0.983, 6.259, 11.996], [12.936, 6.948, 9.185], [9.199, 4.225, 7.438], [2.047, 13.042, 0.584], [7.786, 2.347, 0.966], [12.26, 8.323, 2.997], [1.178, 1.103, 10.611], [0.541, 0.162, 6.952], [7.292, 0.092, 10.442], [0.732, 12.19, 11.823], [5.452, 13.39, 11.072], [9.152, 8.196, 5.219], [8.344, 5.426, 10.937], [11.38, 1.688, 1.289], [3.699, 1.745, 8.167], [1.109, 3.469, 5.172], [12.686, 14.377, 9.897], [0.26, 12.843, 3.981], [2.745, 2.214, 14.035], [2.58, 9.213, 13.676], [12.504, 1.592, 4.705], [13.856, 3.424, 13.36], [8.315, 12.056, 4.192], [12.486, 5.432, 5.899], [0.723, 6.959, 4.279]], "Si": [[13.084, 2.431, 2.644], [14.214, 5.037, 4.487], [14.34, 14.214, 11.451], [0.173, 12.734, 13.962], [6.824, 4.203, 1.926], [14.239, 2.082, 6.139], [3.647, 5.858, 9.439], [0.84, 3.08, 0.351], [0.428, 7.03, 9.874], [11.715, 3.079, 14.134], [10.109, 9.01, 3.302], [2.33, 8.088, 11.719], [11.081, 10.983, 8.048], [0.785, 11.78, 2.005], [14.295, 1.008, 8.912], [7.851, 7.098, 3.675], [4.77, 10.271, 5.592], [1.78, 11.28, 4.65], [3.66, 3.994, 0.522], [7.802, 1.394, 6.049]]}}, "run_times": ["melt and quench on a learned NEP in LAMMPS, and an anneal on PET-MAD-S 1.6, 6 runs (100 atoms): 920 to 1,137 s each on 4 vCPUs (AMD EPYC).", "r²SCAN+rVV10 relaxation in VASP, 6 runs (100 atoms): 755 to 2,457 s each on 16 vCPUs (AMD EPYC, Intel Xeon).", "r²SCAN response to a field in VASP (100 atoms): 3,266 s on 16 vCPUs (AMD EPYC).", "r²SCAN+rVV10 force constants in VASP (100 atoms): 972 s on 16 vCPUs (AMD EPYC).", "r²SCAN+rVV10 elastic constants in VASP, 6 runs (100 atoms): 810 to 1,800 s each on 16 vCPUs (AMD EPYC).", "HSE06 levels in VASP, 4 runs (100 atoms): 186 to 1,752 s each on 16 vCPUs (AMD EPYC).", "r²SCAN optical spectrum in VASP, 4 runs (100 atoms): 721 to 1,063 s each on 16 vCPUs (AMD EPYC).", "r²SCAN response to a field in VASP, with no result, 3 runs: 75 to 201 s each on 16 vCPUs (AMD EPYC)."]}